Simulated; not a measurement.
{"step": "BBB* → B2* + B*", "face": "Rh(111)", "about": "Part of a survey of atoms and small clusters of C, B, Si and P, some with N or O, which a precursor or co-reactant might leave in the thermal atomic layer deposition of Rh on itself. The slab was cut from the crystal at rev-vdW-DF2's lattice (a = 3.811 Å), and is 6.6 Å thick, with its lowest 50% of atoms held. In rev-vdW-DF2's tests of this slab with Cl, CO and an adatom, a finer k-mesh than the energies' moved an energy of adsorption by up to 0.01 eV (0.6%), a wider cell (where the site was the same) by 0.04 eV (2.1%), and more held layers by 0.06 eV (3.0%), where the percentages are of those energies' mean size. The clean slab has no moment in rev-vdW-DF2, but r²SCAN+rVV10 has a magnetic state that is 3 meV an atom lower, which isn't used.", "method": "Plane-wave PAW DFT in our DFT code. rev-vdW-DF2 made the structures and vibrations, from starts that learned potentials proposed, and r²SCAN+rVV10, optB88-vdW and RPBE are single points on those structures. optB88-vdW is close kin to rev-vdW-DF2, so their agreement shows little, and RPBE has no dispersion, so it binds large fragments too weakly. A star marks what is adsorbed. Each fragment is alone in its cell on a clean face, where a film that grows is crowded and rough. Energies are electronic, with no zero-point energy unless they say so. The slab is Rh64, with its lowest 32 atoms held, in a cell of 1.01 nm² by 20 Å, with a dipole correction. Its k-mesh is 2×2 shifted for structures and 3×3 shifted for energies, which are extrapolated from a Gaussian smearing of 0.2 eV. Each energy had a search for lower electronic states. rev-vdW-DF2's also tested for a magnet, and the other methods have spin only where it found one. Wavenumbers are with the slab held still, so by the reduced mass the stretch of a bond to one of its atoms is too low, by up to about half where that atom is much the lighter. Reactants and products are each at their lowest found, and apart, from runs that aren't among those timed here. Atoms count as bonded within 1.22 times the sum of their covalent radii plus 0.1 Å, and hollows of different stacking aren't told apart.", "search": "The learned potential PET-MAD began 18 scans and 40 guesses with the bonds half made, and refined the lowest, which it also tried at 24 other places. Another learned potential climbed from 32 copies of the lowest tops. DFT tried 3 of the lowest paths, and a lower one may exist. Moves between sites and conformers are taken to be faster than the step. One calculator jumped between all these structures, which is the likely cause of any warning on its trajectory's energy.", "known_errors": ["Against 15 barriers of small molecules on Ru, Rh, Ir and NiAl, derived from measurements (three are those of functionals that match molecular beams, one of them RPBE), the mean absolute error was 0.41 eV (46% of the mean size) in rev-vdW-DF2, 0.50 (55%) in r²SCAN+rVV10, 0.35 (39%) in optB88-vdW and 0.16 (18%) in RPBE. On average rev-vdW-DF2 put the 7 from the gas 0.56 eV (77%) too low, the 5 splittings on the surface 0.29 eV (31%) too low and the 3 recombinations 0.28 eV (22%) too high. In rev-vdW-DF2, 29 differences between them of over 0.2 eV (0.87 on average) were 58% off, and 86% had the right sign. So rev-vdW-DF2 missed our pass mark (0.2 eV and 25%, with differences under 50% off and 85% right in sign). RPBE met it. Trends between faces are barely tested. No measured case had a halogen, a precursor or a large ligand, or was on Mo or a silicide.", "No measured case had B, Si, P, a bare cluster or a C–C scission, and the error in an energy of formation grows with each atom.", "A random 162 steps were searched again on PET-MAD alone, about three times as hard and from another seed. In rev-vdW-DF2 its top was over 0.1 eV lower (about 14% of a typical barrier) in 24, and that much higher in 11. Only 10 of the lower ones were converged saddles that lead to the products, and those were at most 0.5 eV lower.", "As a test of the program alone, VASP made r²SCAN+rVV10 single points on the same structures for 1099 steps of smaller fragments without spin. Its barriers differed from our DFT code's by a mean 0.004 eV (0.6% of their mean size), and by at most 0.03."], "outcome": "The top is a saddle that was converged on DFT's forces, with a negative curvature along its mode. DFT relaxations from its two sides gave the structures before and after it. Those could stop at 0.05 eV/Å, so either may be a shelf and no true minimum.", "top_above_the_reactants_eV": {"rev-vdW-DF2": 0.61, "r²SCAN+rVV10": 0.62, "optB88-vdW": 0.61, "RPBE": 0.62, "range": "0.01 eV, 2% of their mean size (0.01 eV without RPBE)"}, "reaction_energy_eV": {"rev-vdW-DF2": 0.07, "r²SCAN+rVV10": 0.01, "optB88-vdW": 0.05, "RPBE": 0.13, "range": "0.12 eV, of values near zero (0.06 eV without RPBE)", "signs": "too near zero to tell"}, "rates": {"about": "By transition-state theory, at kT/h over the highest in free energy of the top and the two sides, with no tunnelling, diffusion or count of equivalent paths. Where two fragments meet, a constant is per site, and is to be multiplied by both coverages. The adsorbate's atoms vibrate harmonically on a rigid slab, with imaginary modes and those under 50 cm⁻¹ raised to that, which understates the entropy of what is loosely bound.", "°C": [200, 300, 400], "forward": {"rev-vdW-DF2_zero_point_change_to_the_top_eV": -0.03, "rev-vdW-DF2_prefactor_over_the_top_at_300_°C_per_s": "7.7e+12", "log10_rate_constant_per_s": {"rev-vdW-DF2": [6.7, 7.8, 8.6], "r²SCAN+rVV10": [6.6, 7.7, 8.5], "optB88-vdW": [6.8, 7.9, 8.6], "RPBE": [6.6, 7.7, 8.5], "range": [0.2, 0.2, 0.1], "range_without_RPBE": [0.2, 0.2, 0.1]}}, "backward": {"rev-vdW-DF2_zero_point_change_to_the_top_eV": -0.03, "rev-vdW-DF2_prefactor_over_the_top_at_300_°C_per_s": "8.7e+12", "log10_rate_constant_per_s": {"rev-vdW-DF2": [7.4, 8.4, 9.1], "r²SCAN+rVV10": [6.7, 7.9, 8.6], "optB88-vdW": [7.3, 8.3, 9.0], "RPBE": [8.0, 8.9, 9.5], "range": [1.3, 1.0, 0.9], "range_without_RPBE": [0.7, 0.5, 0.5]}}}, "in_rev-vdW-DF2": {"apart": {"BBB*": "B to 3 Rh (×3)", "B*": "B to 3 Rh", "B2*": "B to 3 Rh (×2)"}, "along_the_path": {"before": {"eV_against_the_top_on_the_structures_mesh": -0.6, "parting_B1–B2_Å": 1.69, "bonded": "B to 3 Rh (×3)"}, "top": {"eV_against_the_top_on_the_structures_mesh": 0.0, "parting_B1–B2_Å": 2.15, "bonded": "B to 3 Rh (×3)"}, "after": {"eV_against_the_top_on_the_structures_mesh": -0.22, "parting_B1–B2_Å": 2.84, "bonded": "B to 3 Rh (×3)"}}, "at_the_top": {"bonds_to_the_slab_Å": {"B1–Rh(s)": [1.94, 1.94, 2.29], "B2–Rh(s)": [2.01, 2.07, 2.17], "B3–Rh(s)": [1.99, 2.05, 2.06]}, "own_bonds_Å": {"B1–B2": 2.15, "B2–B3": 1.7}, "bader_charge_e": 0.64, "bader_charges_e": {"B1": 0.32, "B2": 0.14, "B3": 0.19}, "work_function_eV": {"clean": 5.43, "with_it": 5.47}, "d_band_centre_of_the_bonded_atoms_when_clean_eV": -1.77, "largest_move_of_a_slab_atom_Å": 0.2, "wavenumbers_cm-1": "253i 268 382 415 481 537 572 582 818", "structure_Å": "B1 0.00 0.00 1.29; B2 0.90 -1.95 1.38; B3 2.33 -2.87 1.31; Rh(s) -0.53 -1.42 0.08; Rh(s) -1.71 0.99 0.12; Rh(s) 1.00 1.14 0.08; Rh(s) 0.89 -3.71 0.11; Rh(s) 2.34 -1.21 0.08; Rh(s) 3.70 -3.67 0.11"}}, "run_times": ["a search for a fragment's poses with the learned potential PET-MAD (67 atoms): 225 s on 16 vCPUs (AMD EPYC).", "a search for a step's saddles with the learned potential PET-MAD (67 atoms): 392 s on 16 vCPUs (AMD EPYC).", "rev-vdW-DF2 search for a saddle and its ends in our DFT code, with the learned potential PET-MAD choosing the steps, 2 runs (67 atoms): 350 to 887 s each on 16 vCPUs (Intel Xeon).", "rev-vdW-DF2 relaxation of a slab in our DFT code (64 atoms): 27 s on 16 vCPUs (AMD EPYC).", "rev-vdW-DF2 single point on a slab in our DFT code, with a search for lower electronic states, 3 runs (64 to 67 atoms): 15 to 432 s each on 16 vCPUs (AMD EPYC, Intel Xeon).", "r²SCAN+rVV10 single point on a slab in our DFT code, with a search for lower electronic states, 2 runs (64 to 67 atoms): 103 to 320 s each on 16 vCPUs (AMD EPYC, Intel Xeon).", "optB88-vdW single point on a slab in our DFT code, with a search for lower electronic states, 2 runs (64 to 67 atoms): 34 to 42 s each on 16 vCPUs (AMD EPYC).", "RPBE single point on a slab in our DFT code, with a search for lower electronic states, 2 runs (64 to 67 atoms): 28 to 105 s each on 16 vCPUs (AMD EPYC, Intel Xeon).", "searches for saddles and their ends with a learned potential, and not DFT (67 atoms): 13 s on one shared H100.", "rev-vdW-DF2 force constants of an adsorbate by finite differences in our DFT code (67 atoms): 458 s on 16 vCPUs (Intel Xeon)."]}